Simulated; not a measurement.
{"formula": "Pd7PtAu4", "space_group": "P-1", "property": "Mössbauer parameters", "of": {"nucleus": "197Au"}, "method": {"name": "r²SCAN", "program": "dft", "known_error": "Those of linear gold(I) were 11 to 38% too small, and those of square-planar gold(III) up to 1.9 mm/s off, most of all where the measured one is near zero. These runs use the DFT code's usual PAW data, as the ground state did."}, "notes": ["The hyperfine field rests on the calculated magnetic order, leaves out its orbital and dipolar parts, which can be as large, and isn't given as a value. It has hardly been tested at this nucleus, and may be several times off.", "Spin–orbit coupling is left out, which can move the gradients at and beside Pt and Au. In our tests it moved some heavy elements' by next to nothing, and Bi's in Bi₂Se₃ by over half.", "The gradients are those of the magnetic state, whose order, uneven filling of the orbitals or slight distortion can give a site a gradient or an asymmetry that the structure's symmetry forbids."], "caution": "Some of these results are doubtful; see the notes after them.", "structure": {"cell": {"a": 4.85, "b": 5.608, "c": 7.172, "alpha": 89.51, "beta": 76.95, "gamma": 90.07}, "sites": [["Pd", "1a", 0, 0, 0], ["Pd", "2i", 0.2181, 0.498, 0.33], ["Pd", "2i", 0.2753, 0.7492, 0.6722], ["Pd", "2i", 0.4998, 0.7457, 0.9993], ["Pt", "1c", 0, 0.5, 0], ["Au", "2i", 0.2251, 0.0003, 0.3296], ["Au", "2i", 0.2806, 0.2563, 0.667]], "relaxed_in": "r²SCAN", "starting_structure": "a calculated one from the Alexandria database"}, "values": {"sites": {"Au1": {"isomer_shift_mm_per_s": null, "quadrupole_splitting_mm_per_s": 0.18, "Vzz_1e21_V_per_m2": 1.54, "asymmetry": 0.7, "Vzz_axis": "at 82° to its shortest bond (to Pd)", "contact_hyperfine_field_T": null}, "Au2": {"isomer_shift_mm_per_s": null, "quadrupole_splitting_mm_per_s": -0.14, "Vzz_1e21_V_per_m2": -1.35, "asymmetry": 0.23, "Vzz_axis": "at 41° to its shortest bond (to Pd)", "contact_hyperfine_field_T": null}}}, "ground_state": {"method": "r²SCAN", "program": "dft", "energy_above_hull_meV_per_atom": 47, "magnetic_order": "ferromagnetic", "kind_of_order_is_decided_in_this_method": false}, "notes_on_the_results": {"notes": ["The parameters are for atoms at rest. Velocities are for the γ ray of 77.3 keV. The splitting has the sign of eQVzz, for the ground level's tabulated quadrupole moment Q of +547 mb (Stone, IAEA, INDC(NDS)-0833, 2021). A site's number counts its element's sites in the structure's order.", "At Au1 the isomer shift comes out as +0.30 mm/s.", "At Au1, a coarser mesh of k-points changes the quadrupole splitting by 0.01 mm/s.", "At Au1 the calculation gives a contact hyperfine field of −6.2 T, counted as positive along the crystal's net spin moment.", "At Au2 the isomer shift comes out as +0.35 mm/s.", "At Au2, a coarser mesh of k-points changes the quadrupole splitting by 0.01 mm/s.", "At Au2 the calculation gives a contact hyperfine field of −6.4 T, counted as positive along the crystal's net spin moment.", "By Löwdin's projections in the DFT code, Au1's d orbitals hold 9.74 electrons, and dxy + dx²−y² − (dxz + dyz)/2 − dz² is −0.01, with z along the axis of Vzz; Au2's d orbitals hold 9.73 electrons, and dxy + dx²−y² − (dxz + dyz)/2 − dz² is +0.01, with z along the axis of Vzz. These counts move charge from anions to cations, so they compare only between sites with like neighbours, and to about 0.03 electron. A positive imbalance makes Vzz more positive, but uneven p orbitals, which aren't counted, often outweigh it.", "The isomer shift is against a source in Pt, from the density at the nucleus by a straight line that is fitted to the measured shifts of 12 sites. It misses those by nearly a fifth of their range, so the shift isn't given as a value.", "The remaining notes are on the crystal's structure and ground state.", "The magnetic order is undecided, since the lowest states are too close to rank with confidence. DFT often gives a metal weak moments that the real one lacks, so this one's may not be real.", "The moments vanish in a run with spin–orbit coupling, so the magnetic order that is given may exist only without it."]}, "run_times": {"this_property": ["r²SCAN single point with electric field gradients (12 atoms, 980 k-points, spin-polarised): 3.5 min on 16 vCPUs (Intel Xeon).", "r²SCAN single point with electric field gradients on a coarser k-mesh as a check (12 atoms, 480 k-points, spin-polarised): 3.1 min on 16 vCPUs (Intel Xeon).", "r²SCAN single point (12 atoms, 480 k-points, spin-polarised): 3.3 min on 16 vCPUs (Intel Xeon).", "Together these used 2.6 vCPU-hours."]}}